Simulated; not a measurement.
{"formula": "Sc3AgN", "space_group": "Imma", "property": "electric field gradients and quadrupole couplings", "method": {"name": "r²SCAN", "program": "dft", "known_error": "In our tests on 74 crystals, 83 quadrupole couplings of various elements lay typically 10% from the measured ones, and within 25% four times in five, though small ones can be far off."}, "notes": ["The gradients are for atoms at rest. Vzz is the tensor's principal value of largest size. A coupling is the size of eQVzz/h, for the isotope's tabulated quadrupole moment Q (Stone, IAEA, INDC(NDS)-0833, 2021). A site's number counts its element's sites in the structure's order."], "caution": "Some of these results are doubtful; see the notes after them.", "structure": {"cell": {"a": 6.284, "b": 8.738, "c": 6.244}, "sites": [["Sc", "4e", 0, 0.25, 0.0668], ["Sc", "8g", 0.25, 0.5345, 0.25], ["Ag", "4e", 0, 0.25, 0.505], ["N", "4a", 0, 0, 0]], "relaxed_in": "r²SCAN", "starting_structure": "a calculated one from the Alexandria database"}, "values": {"sites": {"Sc1": {"Vzz_1e21_V_per_m2": -5.73, "asymmetry": 0.08, "Vzz_axis": "along b (towards a neighbouring N)", "isotope": "45Sc", "quadrupole_coupling_size_MHz": 30.5, "highest_NQR_line_MHz": 6.53}, "Sc2": {"Vzz_1e21_V_per_m2": -6.01, "asymmetry": 0.24, "Vzz_axis": "towards a neighbouring N", "isotope": "45Sc", "quadrupole_coupling_size_MHz": 32.0, "highest_NQR_line_MHz": 6.81}, "Ag": {"Vzz_1e21_V_per_m2": -4.91, "asymmetry": 0.04}, "N": {"Vzz_1e21_V_per_m2": -0.17, "asymmetry": 0.93, "isotope": "14N", "quadrupole_coupling_size_MHz": 0.085, "highest_NQR_line_MHz": 0.084}}}, "ground_state": {"method": "r²SCAN", "program": "dft", "energy_above_hull_meV_per_atom": 0, "magnetic_order": "none"}, "notes_on_the_results": {"notes": ["At Ag and N, a coarser mesh of k-points may change the gradient by up to a quarter, or by 0.04 × 10²¹ V/m² where it is small.", "Where the asymmetry is near 1, Vzz's sign and axis say little."]}, "run_times": {"this_property": ["r²SCAN single point with electric field gradients, 2 runs (10 atoms): 10 s (10×10×10 k-mesh) and 19 s (13×13×13 k-mesh) on 16 vCPUs (AMD EPYC)."]}}